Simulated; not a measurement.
{"formula": "KTl2CrCl6", "space_group": "P2_1/c", "property": "magnetic ordering temperature, exchange couplings and magnons", "method": {"name": "r²SCAN+U+rVV10 (U = 1 eV on Cr) fit to collinear orders' energies, with a classical Monte Carlo", "program": "The DFT code and UppASD 6.0.2", "known_error": "On oxides and fluorides with a U it was mostly too low, and came within a quarter of the measured ordering temperature for 7 of 9 in our first test but only 1 of 11 in a second, where it gave 0.1 to 2 times the measured one, and it was far too high for a ferromagnetic iodide."}, "notes": ["These values belong to the calculated collinear order, which may well not be the real one, and another order would have others.", "The couplings are from the energies of collinear orders, with the relaxed crystal held. 13 runs were made, in cells of up to 40 atoms. The k-meshes have 12 to 24 points.", "The model leaves out anisotropy, which can hold a collinear order against a small gain.", "The Curie–Weiss temperature is much rougher than an ordering temperature, and can have the wrong sign where couplings compete.", "A coupling's neighbours are the number of such pairs that an atom of its first site has, on average.", "With the same couplings, quantum spins S would have mean-field and Curie–Weiss temperatures (S + 1)/S times as large as these classical ones.", "With a U the couplings and magnons may still be too strong. Classical spins order too low, which can hide that in the temperature.", "The values leave out spin–orbit coupling.", "The remaining notes are on the crystal's structure and ground state.", "In our tests on five chlorides and bromides, the gap in r²SCAN with a U was up to 1.5 eV too narrow.", "r²SCAN+U+rVV10 can choose the wrong magnetic order, or give one to a crystal that really has none."], "caution": "The crystal's structure or ground state is in some doubt; see the notes after the results.", "values": {"curie_temperature_K": null, "mean_field_temperature_K": null, "curie_weiss_temperature_K": 0.78, "model_keeps_the_order": false, "magnon_bandwidth_meV": null, "mean_spins_with_what_they_induce_μB": {"Cr": 3.0}, "chief_couplings": [{"pair": "Cr–Cr", "distance_Å": 6.85, "neighbours": 2, "J_meV": 0.11}, {"pair": "Cr–Cr", "distance_Å": 7.23, "neighbours": 4, "J_meV": 0.05}, {"pair": "Cr–Cr", "distance_Å": 7.39, "neighbours": 4, "J_meV": -0.05}, {"pair": "Cr–Cr", "distance_Å": 7.75, "neighbours": 2, "J_meV": -0.01}]}, "structure": {"cell": {"a": 6.846, "b": 7.754, "c": 12.205, "beta": 122.21}, "sites": [["K", "2a", 0, 0, 0], ["Tl", "4e", 0.2151, 0.0758, 0.7486], ["Cr", "2d", 0.5, 0, 0.5], ["Cl", "4e", 0.1776, 0.1565, 0.4685], ["Cl", "4e", 0.2933, 0.738, 0.4511], ["Cl", "4e", 0.37, 0.0329, 0.2792]], "relaxed_in": "r²SCAN+U+rVV10 (U = 1 eV on Cr)", "starting_structure": "a calculated one from the Alexandria database"}, "ground_state": {"method": "r²SCAN+U+rVV10", "program": "dft", "energy_above_hull_meV_per_atom": 23, "magnetic_order": "ferromagnetic", "kind_of_order_is_decided_in_this_method": false}, "notes_on_the_results": {"notes": ["They are fitted to E = −Σ J e·e over pairs of unit vectors, so a positive J favours parallel spins. There are 4 couplings, out to 7.8 Å, which take in those of longer bonds. The fit misses the energies by 0.00 meV per spin, where those energies span 0.43 meV per spin.", "All of one atom's couplings add up to: Cr +0.20 meV.", "Cooled in UppASD, the model ends in a spiral with a period of about 18 Å, 0.05 meV per spin below this order. That gain is 32.3% of the cooled state's energy. In that state the Cr–Cr pairs at 7.23 Å that are parallel in this order have a mean cosine of +0.32, and the Cr–Cr pairs at 7.39 Å that are parallel in this order have a mean cosine of −0.54.", "In a classical Monte Carlo (UppASD) the cooled state orders at 0.52 K, against 1.1 K in mean field. Since that state isn't the collinear order that was calculated, neither of its temperatures is given as a value.", "The remaining notes are on the crystal's structure and ground state.", "The magnetic order is undecided, since the lowest states are too close to rank with confidence.", "The gap depends on the order: in r²SCAN+U+rVV10 and on the same k-points, another state, with opposed spins and no net moment, has a gap that is 0.11 eV wider."]}, "run_times": {"this_property": ["r²SCAN+U+rVV10 single point, 13 runs (spin-polarised): from 14 s (20 atoms, 24 k-points) to 46 s (40 atoms, 12 k-points) on 16 vCPUs (Intel Xeon), summing to 5.3 min.", "UppASD, classical Heisenberg Monte Carlo temperature scan with the model's ground state (2 spins and 12 couplings per cell, supercells of some thousands of spins): 21 s on 16 vCPUs (Intel Xeon).", "Together these used 91 vCPU-minutes."]}}